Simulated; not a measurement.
{"formula": "NiCoAsO6", "space_group": "P-31c", "property": "relaxed structure and formation energy", "method": {"name": "r²SCAN", "program": "dft", "known_error": "On oxides and halides in our tests, it missed measured formation enthalpies by 0.07 eV per atom and volumes by 1% on average. Its competing phases and elements may have used any of our builds. Put on one zero, their energies agreed within 0.13 meV per atom in nine of ten, but about one magnetic run in fifty ended in another state."}, "notes": ["A learned potential took the relaxation's first steps, and DFT finished it. No distortion of lower symmetry was looked for, except any that an order of spins or orbitals brings, so the crystal may be unstable against one.", "The hull is built from a list of measured and predicted phases of these elements, in the same method. Most of those were relaxed by a learned potential and then loosely by DFT, which in a few left the potential's cell as it was.", "In our tests the cohesive energies of 22 transition metals missed by 0.4 eV per atom on average, and a compound carries its elements' errors in proportion.", "The states at the Fermi level are averaged over about 0.1 eV.", "Our list of phases has no other structure of this formula, so none was compared.", "Without a U, r²SCAN can turn an insulating oxide or halide with moments into a metal.", "r²SCAN can give a metal moments that are too large, or that the real one lacks, and can choose the wrong order."], "caution": "Some of these results are doubtful; see the notes after them.", "structure": {"cell": {"a": 4.768, "c": 8.459}, "sites": [["Ni", "2b", 0, 0, 0], ["Co", "2c", "1/3", "2/3", 0.25], ["As", "2d", "2/3", "1/3", 0.25], ["O", "12i", 0.0031, 0.3538, 0.6333]], "relaxed_in": "r²SCAN", "before_relaxation": {"source": "a calculated one from the Alexandria database", "space_group": "P-31c", "cell": {"a": 4.85, "c": 8.694}, "sites": [["Ni", "2b", 0, 0, 0], ["Co", "2c", "1/3", "2/3", 0.25], ["As", "2d", "2/3", "1/3", 0.25], ["O", "12i", 0.0018, 0.3556, 0.635]]}}, "values": {"formation_energy_eV_per_atom": -1.117, "energy_above_hull_meV_per_atom": 60, "cohesive_energy_eV_per_atom": 4.37, "band_gap_eV": 0.0, "states_at_fermi_level_per_eV_per_atom": 0.5, "unenhanced_sommerfeld_coefficient_mJ_per_K2_per_mol_of_atoms": 1.19, "density_g_per_cm3": 5.75, "volume_Å3_per_atom": 9.25, "magnetic_order": "ferromagnetic", "kind_of_order_is_decided_in_this_method": true, "net_moment_μB_per_formula_unit": 4.0, "dimensions_of_bonding": 3, "is_polar": false, "nearest_neighbours_Å": {"As–O": 1.83, "Co–O": 1.84, "Ni–O": 2.02}, "neighbours": {"Ni": "6 O at 2.02 Å [NiO₆ octahedron]", "Co": "6 O at 1.84 Å [CoO₆ octahedron, angles 82 to 94°]", "As": "6 O at 1.83 Å [AsO₆ octahedron, angles 83 to 94°]", "O": "1 As at 1.83 Å, 1 Co at 1.84 Å and 1 Ni at 2.02 Å"}, "shortest_distances_of_other_pairs_Å": {"Ni–Co": 3.47}, "lowest_mixture_of_other_formulas": [{"formula": "Ni3(AsO4)2", "space_group": "Cmce", "share_of_atoms": 0.361, "formation_energy_eV_per_atom": -1.318, "structure_is_from": "the Materials Project"}, {"formula": "CoO2", "space_group": "Pnnm", "share_of_atoms": 0.333, "formation_energy_eV_per_atom": -1.12, "structure_is_from": "our own calculations"}, {"formula": "NiAs2O6", "space_group": "P-31m", "share_of_atoms": 0.25, "formation_energy_eV_per_atom": -1.309, "structure_is_from": "the Materials Project"}, {"formula": "O2", "space_group": "C2/m", "share_of_atoms": 0.056, "formation_energy_eV_per_atom": -0.028, "structure_is_from": "the Materials Project"}], "energy_above_that_mixture_meV_per_atom": 60}, "notes_on_the_results": {"notes": ["Through its 6 O, Ni shares corners with 6 Co and 6 As. Through its 6 O, Co shares edges with 3 As, and corners with 6 Ni. Through its 6 O, As shares edges with 3 Co, and corners with 6 Ni.", "The formation energy is relative to ferromagnetic fcc Ni, ferromagnetic fcc Co (lower in r²SCAN than its usual form), black As (not its usual form) and O₂ molecules.", "The Ni and Co ions lie on a symmetry axis and, by a rough count from the net moment, may have their d level partly filled. Uniform strains that split it led to no clearly lower state, but no run started from a Jahn–Teller distortion that alternates from ion to ion. So r²SCAN could have missed a gap that needs such a distortion, or an order of the orbitals or charges."]}, "run_times": {"relaxation_and_ground_state": ["The learned potential PET-OMat, first guess at the structure, which DFT may not use (18 atoms): 8 s on 4 vCPUs (AMD EPYC).", "r²SCAN single point, 6 runs (18 atoms): from 15 s (196 k-points, light settings) to 29 s (192 k-points, spin-polarised, light settings) on 4 vCPUs (Intel Xeon), summing to 2.5 min.", "r²SCAN single point, 20 runs (spin-polarised): from 7 s (18 atoms, 144 k-points, light settings) to 2.3 min (36 atoms, 270 k-points) on 16 vCPUs, summing to 11 min.", "r²SCAN relaxation, 4 runs (spin-polarised): from 26 s (18 atoms, 320 k-points, 7 steps) to 3.4 min (36 atoms, 128 k-points, 13 steps) on 16 vCPUs (Intel Xeon), summing to 6.5 min.", "r²SCAN single point with band energies, 3 runs (18 atoms, 600 k-points, spin-polarised): from 26 s (bands at 21 k-points) to 46 s (bands at 168 k-points) on 16 vCPUs (Intel Xeon), summing to 1.7 min.", "Together these used 5.4 vCPU-hours."]}}